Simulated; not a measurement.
{"material": "amorphous SiO₂/largely crystalline HfO₂ with an oxide layer of 75% Sn and 25% Ce", "family": "dipole layers between amorphous silica and largely crystalline hafnia", "design": {"dopant": "Sn", "codopant": "Ce", "share": 25}, "added_cations_1e14_per_cm2": {"Ce": 1.81, "Sn": 5.44}, "method": "Learned potentials made this structure. NEP89 quenched the two films, and PET-MAD relaxed them, and then, with every mass set to 25 u, melted the middle of the stack at 5000 K, held it at 3200 K for 4.5 ps, cooled it to 1400 K in 9 ps and then to 100 K, and relaxed it. r²SCAN at 500 eV (PAW, Γ point, dipole correction) then relaxed it for up to 12 steps, towards 0.12 eV/Å. Atoms tagged 0 stayed where the potentials put them, and those tagged 2 moved as one body. The undoped stacks' and crystalline oxides' values were calculated beforehand in the DFT code, with the same PAW files. A threshold shift is the vacuum step of a blank, which is the same stack with a layer of HfO₂, less this stack's.", "check_against_measurements": "This method missed its check: for six elements, differences between mean shifts were 0.32 V off, where 0.25 was allowed and predicting no change gives 0.44. That supports a large change's direction, and not its size. The other quantities are unchecked. No measured shift was compared for Ce. No measured shift was compared for Sn.", "limits": "There is no silicon channel, gate metal or fixed charge, and the layer was put at the interface by hand. The potentials have no explicit long-range electrostatics. PET-MAD's energies favour large dipoles more than r²SCAN's do, so it probably exaggerates differences between layers. The slab's free faces can set its gap. The melt's height is fixed by an assumed volume for each oxide, which the added thickness mostly repeats.", "note": "This is one small glass. Its step scatters from glass to glass by 0.6 to 1.2 V, depending on the layer, so only the mean of many is a prediction. A state's shares are as the DFT code divides it among the atoms, and another division would give other shares.", "zero_of_the_shifts": "The blank only adds HfO₂ to HfO₂, which should shift nothing, yet its vacuum step lies 0.26 ± 0.05 V from that of the stack with no layer, for an unknown cause. So the zero of these shifts is unsure by about that much, and those from the blank were mostly more negative than the measured ones. This layer's mean shift is negative from the blank and positive from the stack with no layer, so the calculation doesn't show which way it moves a threshold.", "threshold_shift_of_all_cells_V": {"mean": -0.17, "standard_error": 0.061, "cells": 120, "mean_from_the_stack_with_no_layer": 0.108}, "r2SCAN": {"vacuum_step_hafnia_less_silica_eV": -0.342, "slab_gap_eV": 0.593, "highest_filled_state_shares": {"O": 0.95, "Si": 0.0, "Hf": 0.05, "Sn": 0.0, "Ce": 0.0}, "lowest_empty_state_shares": {"O": 0.03, "Si": 0.0, "Hf": 0.0, "Sn": 0.0, "Ce": 0.96}, "threshold_shift_V": -0.392, "largest_force_left_eV_per_angstrom": 0.091, "dopants": {"Ce": {"effective_coordination_number": 4.9, "oxygen_bond_angstrom": 2.219, "share_of_its_oxygens_on_Si": 0.9, "share_of_its_oxygens_on_Hf": 0.0}, "Sn": {"effective_coordination_number": 4.6, "oxygen_bond_angstrom": 1.999, "share_of_its_oxygens_on_Si": 0.43, "share_of_its_oxygens_on_Hf": 0.43}}, "Si_O_Si_bridges": 38, "oxygens_on_one_Si": 20, "O_O_bonds": 0}, "structure_from_the_learned_potentials": {"cell_angstrom": [10.5, 10.5, 30.0], "elements": "O O Si O O O O O O O Si O O O Si Si O O Si Si O O Si Si O O Si O Si Si O Si Si Si Si Si O Si Si O Si O Si O O O O O Si O O O O O O Si O O O O O O O Si O O Si O O O O O O Hf Hf Hf O O O Hf O O O O O Hf O O O Hf Hf Hf O O O Hf O O O O O Hf O O O O O O O Hf O O O O Hf O Hf O O Hf Hf O O O Hf O O O O O Hf O Hf Hf Hf Hf O Hf O O O Hf O Hf O O O O Sn Sn Sn O O O O O O O Ce Sn O O O O Sn Sn Ce O", "tags": "101000101101001011110110100000111000111111111010111100001000001000010111221122212111221111121222212112122121221211111212211122222221111211122221111111111111111111111111", "positions_angstrom": [[8.557, 8.971, 10.27], [10.096, 2.97, 6.37], [2.946, 7.543, 12.69], [10.276, 7.886, 8.494], [8.275, 9.634, 7.85], [0.673, 5.413, 7.612], [0.542, 2.668, 14.243], [6.567, 9.819, 5.705], [1.304, 6.018, 9.986], [9.899, 5.743, 19.017], [7.968, 6.648, 6.719], [8.139, 3.317, 13.414], [10.433, 0.871, 7.915], [6.603, 4.826, 8.712], [3.433, 6.482, 15.483], [10.237, 1.318, 6.36], [1.418, 0.746, 17.252], [5.738, 10.028, 10.856], [6.568, 10.132, 13.839], [2.144, 5.14, 11.098], [8.426, 7.992, 5.864], [1.851, 6.435, 15.847], [3.938, 3.614, 15.956], [3.906, 7.888, 8.27], [3.198, 6.219, 11.761], [9.047, 0.356, 5.736], [1.273, 0.52, 8.746], [5.052, 3.951, 6.89], [8.095, 9.594, 6.238], [8.754, 8.41, 8.802], [7.952, 4.385, 10.931], [4.147, 9.807, 10.86], [3.167, 2.303, 10.006], [2.573, 0.771, 6.206], [4.541, 2.48, 7.341], [5.128, 10.182, 6.371], [3.582, 0.909, 10.857], [0.309, 0.536, 11.373], [7.334, 6.998, 14.113], [9.151, 1.83, 16.04], [7.27, 4.284, 12.419], [3.464, 8.966, 12.087], [1.534, 2.962, 12.987], [3.005, 3.812, 10.601], [1.258, 1.72, 11.95], [2.347, 10.496, 7.642], [3.093, 2.84, 13.378], [4.578, 6.407, 8.121], [7.872, 3.85, 9.382], [1.786, 1.972, 9.249], [7.005, 5.797, 13.018], [7.345, 2.324, 9.328], [7.896, 7.128, 8.288], [5.435, 1.147, 7.052], [3.135, 2.264, 6.545], [9.962, 4.317, 7.333], [7.611, 0.247, 12.743], [4.354, 2.448, 8.947], [2.32, 7.533, 8.031], [6.473, 6.124, 6.362], [8.878, 5.3, 6.609], [1.109, 0.936, 5.525], [3.868, 8.774, 9.628], [0.96, 6.769, 8.506], [9.624, 3.639, 8.78], [4.681, 8.892, 7.256], [5.628, 5.337, 7.513], [0.958, 10.204, 10.113], [3.78, 10.468, 5.447], [1.333, 7.521, 12.868], [10.437, 10.088, 12.633], [8.938, 7.248, 13.976], [5.749, 5.733, 22.543], [7.004, 2.231, 24.124], [8.754, 4.117, 18.896], [5.757, 2.156, 20.325], [8.472, 5.735, 22.729], [5.75, 2.232, 22.542], [5.712, 0.482, 24.499], [6.044, 5.575, 17.14], [5.71, 7.488, 24.498], [2.424, 8.711, 20.001], [4.712, 3.972, 20.856], [7.121, 0.456, 15.186], [0.457, 3.984, 24.491], [9.588, 7.483, 23.017], [2.115, 3.779, 20.864], [7.281, 7.416, 20.665], [4.123, 2.073, 19.047], [3.317, 0.173, 19.092], [8.525, 0.509, 19.288], [7.006, 9.23, 24.124], [4.55, 0.344, 20.832], [3.224, 2.234, 22.738], [5.752, 9.228, 22.541], [9.586, 3.983, 23.016], [0.458, 0.483, 24.491], [4.852, 9.251, 18.825], [8.474, 9.232, 22.73], [6.891, 1.468, 18.343], [7.05, 3.846, 20.023], [4.336, 7.486, 23.029], [9.909, 7.844, 20.782], [8.153, 7.482, 24.547], [2.898, 3.984, 24.551], [4.693, 7.486, 20.808], [5.71, 3.986, 24.499], [7.608, 9.212, 18.93], [8.151, 3.983, 24.543], [1.749, 9.232, 24.124], [9.614, 3.77, 20.785], [0.456, 7.483, 24.491], [1.76, 0.715, 20.195], [10.499, 9.697, 15.24], [6.153, 5.735, 20.498], [7.333, 3.925, 17.086], [0.667, 2.537, 20.398], [0.5, 5.727, 22.535], [4.89, 5.827, 18.97], [1.75, 5.731, 24.123], [7.005, 5.733, 24.124], [4.351, 6.925, 16.768], [7.086, 0.568, 20.694], [10.111, 9.632, 18.763], [9.587, 0.484, 23.018], [3.222, 9.236, 22.738], [2.898, 0.484, 24.553], [3.222, 5.735, 22.737], [0.497, 2.231, 22.536], [8.153, 0.482, 24.546], [4.338, 0.484, 23.03], [9.798, 0.553, 20.906], [8.844, 7.566, 19.152], [0.692, 9.437, 20.546], [6.091, 9.159, 20.447], [4.338, 3.986, 23.027], [7.424, 6.036, 18.565], [3.245, 4.077, 19.302], [2.329, 5.918, 18.66], [0.499, 9.229, 22.536], [8.47, 2.232, 22.73], [1.751, 2.233, 24.123], [2.896, 7.484, 24.552], [3.646, 7.554, 18.821], [2.487, 3.033, 16.056], [6.63, 8.506, 13.885], [6.882, 6.462, 15.563], [2.63, 8.986, 17.567], [0.735, 5.868, 17.441], [0.659, 2.519, 16.82], [0.757, 9.368, 17.048], [5.081, 0.257, 13.539], [4.044, 4.997, 15.074], [5.843, 3.445, 12.24], [9.425, 1.293, 11.052], [1.235, 4.41, 12.272], [9.608, 2.213, 18.696], [5.185, 2.612, 15.345], [9.206, 1.499, 13.882], [10.418, 8.449, 13.743], [4.575, 4.05, 17.37], [10.229, 7.605, 17.318], [3.632, 7.4, 14.16], [1.536, 3.187, 18.568], [7.1, 2.06, 16.47], [4.888, 2.189, 13.362], [7.567, 0.431, 10.309], [10.196, 4.276, 16.881]]}, "structure_after_r2SCAN": {"cell_angstrom": [10.5, 10.5, 30.0], "elements": "O O Si O O O O O O O Si O O O Si Si O O Si Si O O Si Si O O Si O Si Si O Si Si Si Si Si O Si Si O Si O Si O O O O O Si O O O O O O Si O O O O O O O Si O O Si O O O O O O Hf Hf Hf O O O Hf O O O O O Hf O O O Hf Hf Hf O O O Hf O O O O O Hf O O O O O O O Hf O O O O Hf O Hf O O Hf Hf O O O Hf O O O O O Hf O Hf Hf Hf Hf O Hf O O O Hf O Hf O O O O Sn Sn Sn O O O O O O O Ce Sn O O O O Sn Sn Ce O", "tags": "101000101101001011110110100000111000111111111010111100001000001000010111221122212111221111121222212112122121221211111212211122222221111211122221111111111111111111111111", "positions_angstrom": [[8.552, 8.978, 10.266], [10.096, 2.97, 6.37], [2.955, 7.639, 12.623], [10.276, 7.886, 8.494], [8.275, 9.634, 7.85], [0.673, 5.413, 7.612], [0.556, 2.754, 14.203], [6.567, 9.819, 5.705], [1.284, 6.05, 9.982], [9.953, 6.024, 18.901], [7.968, 6.648, 6.719], [8.086, 3.406, 13.4], [10.433, 0.871, 7.915], [6.603, 4.826, 8.712], [3.494, 6.678, 15.394], [10.237, 1.318, 6.36], [1.441, 1.026, 17.093], [5.743, 10.091, 10.813], [6.562, 10.277, 13.796], [2.153, 5.198, 11.078], [8.426, 7.992, 5.864], [1.91, 6.621, 15.737], [3.968, 3.843, 15.879], [3.906, 7.888, 8.27], [3.199, 6.298, 11.714], [9.047, 0.356, 5.736], [1.273, 0.52, 8.746], [5.052, 3.951, 6.89], [8.095, 9.594, 6.238], [8.754, 8.41, 8.802], [7.985, 4.44, 10.907], [4.153, 9.869, 10.809], [3.147, 2.341, 9.985], [2.573, 0.771, 6.206], [4.541, 2.48, 7.341], [5.128, 10.182, 6.371], [3.571, 0.949, 10.821], [0.334, 0.633, 11.363], [7.357, 7.157, 14.012], [9.12, 2.032, 15.97], [7.27, 4.398, 12.382], [3.448, 9.066, 12.029], [1.56, 3.047, 12.96], [2.989, 3.865, 10.553], [1.305, 1.804, 11.922], [2.347, 10.496, 7.642], [3.121, 2.95, 13.324], [4.578, 6.407, 8.121], [7.883, 3.867, 9.377], [1.778, 1.992, 9.213], [7.032, 5.924, 12.948], [7.345, 2.346, 9.321], [7.896, 7.128, 8.288], [5.435, 1.147, 7.052], [3.135, 2.264, 6.545], [9.962, 4.317, 7.333], [7.608, 0.389, 12.698], [4.354, 2.448, 8.947], [2.32, 7.533, 8.031], [6.473, 6.124, 6.362], [8.878, 5.3, 6.609], [1.109, 0.936, 5.525], [3.885, 8.791, 9.612], [0.96, 6.769, 8.506], [9.624, 3.639, 8.78], [4.681, 8.892, 7.256], [5.628, 5.337, 7.513], [0.957, 10.245, 10.129], [3.78, 10.468, 5.447], [1.345, 7.624, 12.823], [10.431, 10.195, 12.611], [8.95, 7.426, 13.82], [5.819, 6.04, 22.43], [7.074, 2.538, 24.012], [8.806, 4.396, 18.796], [5.82, 2.456, 20.226], [8.542, 6.042, 22.617], [5.82, 2.539, 22.43], [5.782, 0.789, 24.387], [6.099, 5.808, 17.061], [5.78, 7.795, 24.386], [2.485, 9.018, 19.876], [4.778, 4.276, 20.75], [7.117, 0.627, 15.124], [0.527, 4.291, 24.378], [9.658, 7.79, 22.905], [2.183, 4.068, 20.767], [7.35, 7.709, 20.546], [4.176, 2.37, 18.954], [3.404, 0.464, 19.005], [8.585, 0.797, 19.181], [7.076, 9.537, 24.012], [4.623, 0.632, 20.713], [3.294, 2.541, 22.626], [5.822, 9.536, 22.428], [9.656, 4.29, 22.904], [0.528, 0.79, 24.379], [4.932, 9.536, 18.708], [8.544, 9.54, 22.618], [6.909, 1.728, 18.247], [7.102, 4.131, 19.904], [4.406, 7.793, 22.916], [9.975, 8.138, 20.661], [8.223, 7.789, 24.435], [2.968, 4.291, 24.438], [4.763, 7.784, 20.685], [5.78, 4.293, 24.387], [7.679, 9.508, 18.826], [8.221, 4.29, 24.43], [1.819, 9.539, 24.012], [9.678, 4.049, 20.642], [0.526, 7.79, 24.379], [1.82, 1.011, 20.057], [10.481, 9.889, 15.178], [6.209, 6.034, 20.396], [7.352, 4.157, 16.966], [0.746, 2.827, 20.296], [0.57, 6.034, 22.422], [4.936, 6.102, 18.87], [1.82, 6.038, 24.01], [7.075, 6.04, 24.011], [4.408, 7.163, 16.656], [7.16, 0.869, 20.593], [10.172, 9.907, 18.652], [9.657, 0.791, 22.906], [3.292, 9.543, 22.626], [2.968, 0.791, 24.441], [3.292, 6.042, 22.624], [0.567, 2.538, 22.424], [8.223, 0.789, 24.433], [4.408, 0.791, 22.917], [9.867, 0.85, 20.786], [8.904, 7.849, 19.051], [0.756, 9.737, 20.441], [6.167, 9.458, 20.336], [4.408, 4.293, 22.915], [7.482, 6.303, 18.454], [3.307, 4.383, 19.216], [2.386, 6.218, 18.554], [0.569, 9.536, 22.424], [8.54, 2.54, 22.618], [1.821, 2.54, 24.01], [2.966, 7.791, 24.439], [3.711, 7.851, 18.711], [2.501, 3.307, 15.951], [6.632, 8.656, 13.802], [6.943, 6.658, 15.476], [2.708, 9.278, 17.435], [0.797, 6.12, 17.349], [0.681, 2.796, 16.746], [0.826, 9.641, 16.968], [5.076, 0.393, 13.478], [4.12, 5.201, 14.974], [5.831, 3.588, 12.178], [9.459, 1.397, 11.027], [1.245, 4.491, 12.255], [9.675, 2.492, 18.548], [5.201, 2.798, 15.291], [9.207, 1.601, 13.867], [10.476, 8.573, 13.743], [4.6, 4.305, 17.283], [10.323, 7.869, 17.206], [3.695, 7.565, 14.059], [1.585, 3.506, 18.455], [7.103, 2.293, 16.374], [4.916, 2.325, 13.322], [7.607, 0.465, 10.325], [10.234, 4.553, 16.748]]}, "run_times": ["melt and quench of 2 cells with the learned potential PET-MAD, 64 runs (168 atoms): 2,030 to 7,468 s each on 4 vCPUs (AMD EPYC, Intel Xeon).", "r²SCAN relaxation, 128 runs (168 atoms): 374 to 7,427 s each on 16 vCPUs (AMD EPYC, Intel Xeon).", "HSE06 single point, 3 runs (168 atoms): 549 to 1,929 s each on 16 vCPUs (AMD EPYC, Intel Xeon)."]}